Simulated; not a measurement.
{"formula": "Sr2ZnIn4Ga3", "space_group": "P-4m2", "property": "orbital make-up of the electronic states", "method": {"name": "r²SCAN, with Löwdin's projections of the states", "program": "our DFT code", "known_error": "In our tests on 61 crystals, our DFT code and VASP agreed within 0.05 eV on a centre and 1 point on a share nine times in ten, but another choice of orbitals often changes a share by 10 to 60% of itself, and typically moves a centre by 0.1 eV, or by 0.3 for an early metal's d and 0.7 for a metal's p."}, "notes": ["Our DFT code projects the states on free atoms' orbitals, made orthogonal by Löwdin's method, and our own script averages over energy, so counts and shares are approximate.", "A shell's centre is the mean energy of the middle 80% of its filled states, over all its element's atoms, and its marks are the means around their 10% and 90% points. Its count includes its share of the bonds, so a formally empty shell has one too.", "In our tests against measurement (in arXiv:1505.05245 and arXiv:2007.11150), r²SCAN put the d states of Zn and Cd 1.6 to 3.2 eV too high.", "Energies are from the Fermi level, and states are counted down to −17 eV. A shell may have gaps between its marks, so its centre is a mean and needn't be a level. Weight in a distant band can pull a mark far out, and the centre too.", "Densities of states are of both spins, and are converged to about 5%, except beside narrow peaks and in dips. Those at the Fermi level are averaged over about 0.1 eV, so beside a steep edge they take in its tail.", "The rest of the states lies in shells that aren't named, such as most elements' outer s, or in no orbital, as between the atoms. Most metals' empty p shells aren't projected on, so their neighbours' counts and shares take in part of that weight.", "The empty d shell of Sr is projected on for the shares, and not for the counts.", "The d shell of Sr is wide enough to take in part of the neighbours' states, so its weight at the Fermi level can be too high.", "These states are calculated without spin–orbit coupling, which would split In 5p."], "structure": {"cell": {"a": 4.622, "c": 11.526}, "sites": [["Sr", "2g", 0, 0.5, 0.2441], ["Zn", "1a", 0, 0, 0], ["In", "1c", 0.5, 0.5, 0.5], ["In", "1d", 0, 0, 0.5], ["In", "2g", 0, 0.5, 0.8702], ["Ga", "1b", 0.5, 0.5, 0], ["Ga", "2g", 0, 0.5, 0.6399]], "relaxed_in": "r²SCAN", "starting_structure": "a calculated one from the Alexandria database"}, "values": {"filled_shells": {"Zn 3d": {"electrons_per_atom": 10.0, "centre_eV": -7.56, "lower_mark_eV": -7.8, "upper_mark_eV": -7.3}, "In 5s": {"electrons_per_atom": 1.1, "centre_eV": -5.96, "lower_mark_eV": -9.2, "upper_mark_eV": -2.0}, "In 5p": {"electrons_per_atom": 2.4, "centre_eV": -3.14, "lower_mark_eV": -7.8, "upper_mark_eV": -0.7}, "Ga 4s": {"electrons_per_atom": 1.1, "centre_eV": -6.59, "lower_mark_eV": -9.3, "upper_mark_eV": -2.6}, "Ga 4p": {"electrons_per_atom": 2.5, "centre_eV": -3.03, "lower_mark_eV": -7.1, "upper_mark_eV": -0.7}}, "states_at_the_fermi_level_per_eV_per_atom": 0.26, "mean_states_per_eV_per_atom_in_ranges_from_the_fermi_level": {"−1.5 to 0 eV": 0.37, "−0.3 to 0 eV": 0.27, "0 to 0.3 eV": 0.25, "0 to 1.5 eV": 0.35}, "shares_at_the_fermi_level_percent": {"In 5p": 35, "Ga 4p": 25, "Sr 4d": 18, "In 5s": 9, "Ga 4s": 4, "the rest": 9}, "states_at_the_fermi_level_per_eV_per_atom_of_its_element": {"Sr 4d": 0.23, "Zn 3d": 0.007, "In 5s": 0.058, "In 5p": 0.23, "Ga 4s": 0.034, "Ga 4p": 0.22}}, "ground_state": {"method": "r²SCAN", "program": "our DFT code", "energy_above_hull_meV_per_atom": 35, "magnetic_order": "none"}, "notes_on_the_results": {"notes": ["Within 1.5 eV of the Fermi level the density of states, per eV and atom and averaged over about 0.1 eV, is highest (0.58) at +1.10 eV. Within 1.5 eV of the Fermi level it is lowest (0.19) at +0.50 eV."]}, "run_times": {"this_property": ["Our DFT code, r²SCAN single point with density of states, 2 runs (10 atoms, 192 k-points, 1,176-point k-mesh for the density of states): 38 s each on 16 vCPUs (AMD EPYC).", "Of these, the runs added for the analysis of the shells (methods run: r²SCAN) used 10 vCPU-minutes.", "Of these, the runs added for the analysis of the Fermi level (methods run: r²SCAN) used 10 vCPU-minutes.", "A calculation may also rest on runs that weren't added for it."]}}